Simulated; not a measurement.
{"formula": "CeZnSn", "space_group": "P6_3/mmc", "property": "Mössbauer parameters", "of": {"nucleus": "119Sn"}, "method": {"name": "r²SCAN", "program": "dft", "known_error": "In our tests its isomer shifts missed 27 measured ones by 0.12 mm/s on average, and its splittings were typically a quarter off, and too large for tin(II)."}, "notes": ["The parameters are for atoms at rest. Velocities are for the γ ray of 23.87 keV. The splitting has the sign of eQVzz, for the excited level's tabulated quadrupole moment Q of −132 mb (Stone, IAEA, INDC(NDS)-0833, 2021).", "The hyperfine field rests on the calculated magnetic order, leaves out its orbital and dipolar parts, and isn't given as a value. At Sb in Pd₂MnSb it was 15% too large (Phys. Rev. C 13, OSTI 7362589).", "The isomer shift is against CaSnO₃ or SnO₂, from the density at the nucleus by a straight line that is fitted to the measured shifts of 27 sites. How well it ranks similar crystals hasn't been tested.", "Spin–orbit coupling is left out, which can move the gradients at and beside Ce and Sn. In our tests it moved some heavy elements' by next to nothing, and Bi's in Bi₂Se₃ by over half.", "The gradients are those of the magnetic state, whose order, uneven filling of the orbitals or slight distortion can give a site a gradient or an asymmetry that the structure's symmetry forbids.", "A range runs over a site's atoms, which the magnetic state makes differ.", "The remaining notes are on the crystal's structure and ground state.", "r²SCAN leaves the 4f electron of trivalent Ce at the Fermi level, which can make an insulator a metal. A partly filled 4f shell has several states in r²SCAN, and a calculation can end in one that is up to 0.1 eV per atom above the lowest.", "r²SCAN can give a metal moments that are too large, or that the real one lacks, and can choose the wrong order."], "caution": "The crystal's structure or ground state is in some doubt; see the notes after the results.", "structure": {"cell": {"a": 4.561, "c": 16.997}, "sites": [["Ce", "2a", 0, 0, 0], ["Ce", "2b", 0, 0, 0.25], ["Zn", "4f", "1/3", "2/3", 0.1582], ["Sn", "4f", "1/3", "2/3", 0.6173]], "relaxed_in": "r²SCAN", "starting_structure": "a calculated one from the Materials Project"}, "values": {"sites": {"Sn": {"isomer_shift_mm_per_s": 1.76, "quadrupole_splitting_mm_per_s": {"from": 0.54, "to": 0.57}, "Vzz_1e21_V_per_m2": {"from": -6.92, "to": -6.52}, "asymmetry": 0.0, "Vzz_axis": "along c", "contact_hyperfine_field_T": null}}}, "ground_state": {"method": "r²SCAN", "program": "dft", "energy_above_hull_meV_per_atom": 0, "magnetic_order": "antiferromagnetic", "kind_of_order_is_decided_in_this_method": false}, "notes_on_the_results": {"notes": ["At Sn the calculation gives a contact hyperfine field of size 1.6 to 1.8 T.", "By Löwdin's projections, Sn's valence shell holds 1.46 s and 3.51 p electrons, of which the p orbital along the axis of Vzz holds 1.18 electrons, and the two across it 1.17 each on average. These counts move charge from anions to cations, so they compare only between sites with like neighbours, and to about 0.03 electron. In our tests an imbalance of under 0.2 electron followed the gradient poorly. In a few test crystals an s electron was worth about +3.6 mm/s of shift, and a p electron −0.4.", "The remaining notes are on the crystal's structure and ground state.", "The magnetic order is undecided, since the lowest states are too close to rank with confidence.", "In its magnetic order, a distortion shifts atoms by up to 0.01 Å, which is averaged out in the structure that is given."]}, "run_times": {"this_property": ["r²SCAN single point with electric field gradients, 2 runs (24 atoms, spin-polarised): 14 min (160 k-points) and 19 min (324 k-points) on 16 vCPUs (AMD EPYC).", "r²SCAN single point (24 atoms, 216 k-points, spin-polarised): 12 min on 16 vCPUs (AMD EPYC).", "Together these used 12 vCPU-hours."]}}